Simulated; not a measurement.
{"formula": "Ba2NiTeO6", "space_group": "Fm-3m", "property": "magnetic ground state among collinear orders", "method": {"name": "r²SCAN+U (U = 2.4 eV on Ni)", "program": "dft", "known_error": "On oxides and halides with a U in our tests, it told rightly whether a magnet has a net moment or is an antiferromagnet in 158 of 184, missed measured ordered moments by 0.3 μB on average, and gave an order to 10 of 11 that really have none. Its competing phases and elements may have used any of our builds. Put on one zero, their energies agreed within 0.13 meV per atom in nine of ten, but about one magnetic run in fifty ended in another state."}, "notes": ["The moments are spins alone, and a site's is that within a sphere whose radius is about 0.4 of its atom's shortest bond.", "The values with spin–orbit coupling rest on a further run, with no atom moved and the spins started along c. All the others leave it out.", "In our tests on oxides of divalent Mn or Ni, the gap in r²SCAN with a U was mostly too narrow, by up to 1.8 eV."], "caution": "Some of these results are doubtful; see the notes after them.", "values": {"magnetic_order": "antiferromagnetic", "kind_of_order_is_decided_in_this_method": true, "net_moment_μB_per_formula_unit": 0.0, "site_moments_μB": {"Ni": [1.73, -1.73]}, "with_spin_orbit": {"sizes_of_spin_moments_μB": {"Ni": 1.73}}, "without_it_on_the_same_k_points": {"sizes_of_spin_moments_μB": {"Ni": 1.73}}, "list_of_orders": [{"order": "the ground state's order (spins opposed in 2/3 of the Ni–Ni pairs at 5.74 Å)", "energy_meV_per_magnetic_atom": -25}, {"order": "spins opposed in half of the Ni–Ni pairs at 5.74 Å", "energy_meV_per_magnetic_atom": -17.4}, {"order": "parallel spins", "energy_meV_per_magnetic_atom": 0}, {"order": "no moments", "energy_meV_per_magnetic_atom": 2216}]}, "structure": {"cell": {"a": 8.119}, "sites": [["Ba", "8c", 0.25, 0.25, 0.25], ["Ni", "4a", 0, 0, 0], ["Te", "4b", 0.5, 0.5, 0.5], ["O", "24e", 0.2611, 0, 0]], "relaxed_in": "r²SCAN+U (U = 2.4 eV on Ni)", "starting_structure": "a calculated one from the Alexandria database"}, "ground_state": {"method": "r²SCAN+U", "program": "dft", "energy_above_hull_meV_per_atom": 6}, "notes_on_the_results": {"notes": ["By their coarse meshes of k-points, the list's energies can be several meV off.", "The crystal lies 6 meV per atom above another structure of this formula, a measured one (COD 1537536) in space group R-3m.", "Spins are opposed in 2/3 of the Ni–Ni pairs at 5.74 Å and in none at 8.12 Å. The spins form alternating (100) layers, 4.1 Å apart.", "This is the lowest state found from four collinear starts. The list's distances and energies, per Ni, are from rougher runs with fewer k-points, on the structure relaxed from parallel spins. With the two compared states relaxed and with the full k-points, this state lies 25 meV per Ni below parallel spins. In the list, the state at +2216 is a metal."]}}